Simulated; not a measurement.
{"property": "binding energies and charge levels of a defect pair", "host": "β-Ga₂O₃", "formula": "Ga2O3", "space_group": "C2/m", "defect": "S on a site of O next to Zn on a site of Ga", "symbol": "S_O–Zn_Ga", "method": "The defects' values and the gaps are calculated by DFT, and not measured. The main ones are the hybrid HSE06's, with PBE0's and r²SCAN's beside them where those were obtained. The program is the DFT code, a plane-wave PAW code, at 420 eV, with one mean-value k-point in each supercell. In every functional the cell is held at r²SCAN's lattice, and the host's sites and the distances between them are r²SCAN's. At each charge r²SCAN relaxed many starts in the small cell (sites, bonds made or broken, spins and random moves), and the best of those in the main cell. HSE06 then relaxed the best few at the charges that might be stable, with further starts where a carrier might settle on one atom. PBE0, whose gap is wider, relaxed HSE06's lowest states again. Charged cells have Kumagai and Oba's correction (Phys. Rev. B 89, 195205), by our own code, with the static permittivity. Band edges are the perfect crystal's in the same functional, a hybrid's from a coarse mesh plus r²SCAN's change to a fine one, and they aren't shifted to the measured gap. As a check of the size, r²SCAN's lowest structures were relaxed again in the large cell. There is no spin–orbit coupling, dispersion term or vibrational energy. Each run's spin is collinear and fixed. Open shells with no net spin were tried only on dangling bonds in a covalent crystal, or where some moments had turned over by themselves. Holes on separate anions were mostly tried only with parallel spins, so their net spin is undecided.", "known_error": "Against 60 measured levels of pairs, most of them in Si and none a deep one in an oxide, this method's HSE06 missed by 0.09 eV on average and by at most 0.42, so close levels or spins may be in the wrong order, and 14 of the 60 came out metastable or at or beyond a band's edge. Against 18 measured binding energies HSE06 missed by 0.21 eV on average and by at most 0.74, nearly always binding too strongly. Other functionals' values weren't checked against measurements. Levels in wide-gap oxides and nitrides are probably less sure, since they move with the share of exact exchange. The large cell moved about 95% of r²SCAN's levels and bindings by 0.09 eV or less, though it tends to move a layered host's further. Searching 61 defects again, with three times the random moves, found a lower state in HSE06 for 5 of them, by 0.2 to 0.5 eV, and at 7 of 183 stable charges.", "definitions": "The two parts are nearest neighbours of their kinds of site, except where an atom has left its site and joins them, and an interstitial lies beside its partner or on an atom beside it. A binding energy is the separate parts' energy less the pair's, so it's positive where they attract. At a fixed charge the parts share it in the cheapest way that their counted states allow, which may leave a hole (h⁺) or an electron (e⁻) to the crystal. At a given Fermi level each has its own stable charge, and electrons come and go at that level. A neutral defect is the lowest of its neutral state and its charged ones with their carriers given to the crystal, at the band's edge or self-trapped. Each charge has the lowest sites, shape and spin that were found for it, so a level may join states on unlike sites. Levels are thermodynamic. Stable charges, structures and unlabelled values are HSE06's. A level at or just beyond an edge is of a localised state, and may lie inside the real gap, above all where HSE06's is too narrow. Another functional's values are for the same charges, from its own valence band, and may lie outside its own gap. They're left out where no such state was obtained in it, or its lowest isn't counted. A state isn't counted if a carrier has over 30% of its weight spread on the far half of the atoms, so shallow, hydrogen-like levels are missing, and such a donor or acceptor shows as charged across the gap. Nor is one in which the host breaks down at an extreme charge, by joining its anions with more holes than the parts bring or by further atoms leaving their sites, though most that have a milder charge's shape do count, as do most pairs with v_O at +2. Such states weren't searched in full. A state's energy is its cell's less the perfect cell's, with its electrons exchanged at the valence band's top and no reservoir for its atoms. Its nearest atoms are in Å from its middle. An atom's moment is the spin in its share of the cell, which can be a neighbour's dangling bond's. A small v is a vacancy.", "notes_with_values_in_HSE06_unless_they_name_another_method": ["Some of these results are doubtful; see the notes after them."], "band_gap_eV": {"HSE06": 4.18, "PBE0": 4.9, "r2SCAN": 3.03}, "binding_energies": {"at_fixed_charge": [{"reaction": "S_O(+4) + Zn_Ga(+1) → S_O–Zn_Ga(+5)", "doubt": "Undecided, since in HSE06 it would move by -0.6 eV with the rearranged states that aren't counted.", "binding_eV": {"HSE06": 3.42, "PBE0": 3.43}}, {"reaction": "S_O(+4) + Zn_Ga(-1) → S_O–Zn_Ga(+3)", "binding_eV": {"HSE06": 2.2, "PBE0": 2.2, "r2SCAN": 2.2, "r2SCAN_in_the_large_cell": 2.24}}, {"reaction": "S_O(+2) + Zn_Ga(-1) → S_O–Zn_Ga(+1)", "binding_eV": {"HSE06": 1.09, "PBE0": 1.09, "r2SCAN": 1.12, "r2SCAN_in_the_large_cell": 1.14}}, {"reaction": "S_O(0) + Zn_Ga(-1) → S_O–Zn_Ga(-1)", "binding_eV": {"HSE06": 0.26, "PBE0": 0.26, "r2SCAN": 0.3, "r2SCAN_in_the_large_cell": 0.29}}], "by_fermi_level_in_HSE06": [{"fermi_level": "the host's own trapped hole's", "reaction": "S_O(+4) + Zn_Ga(+1) → S_O–Zn_Ga(+5)", "doubt": "Undecided, since in HSE06 it would move by -1.0 eV with the rearranged states that aren't counted.", "binding_eV": {"HSE06": 3.42}}, {"fermi_level": "mid-gap", "reaction": "S_O(0) + Zn_Ga(-1) → S_O–Zn_Ga(-1)", "binding_eV": {"HSE06": 0.26}}, {"fermi_level": "the conduction band's bottom", "reaction": "S_O(0) + Zn_Ga(-1) → S_O–Zn_Ga(-1)", "binding_eV": {"HSE06": 0.26}}], "between_neutral_defects_in_HSE06": {"binding_eV": {"HSE06": 0.98}, "with_their_carriers_in_the_crystal": []}, "further_apart_in_r2SCAN": {"charge": -1, "about": "Some pairings beyond nearest neighbours, on the nearest pair's kinds of site, each relaxed once at its spin, with no search. A negative energy means that it's bound more strongly.", "pairings": [{"sites_apart_Å": 3.3, "energy_above_the_nearest_pair_eV": {"r2SCAN": 0.24}}, {"sites_apart_Å": 3.3, "energy_above_the_nearest_pair_eV": {"r2SCAN": 0.29}}, {"sites_apart_Å": 3.55, "energy_above_the_nearest_pair_eV": {"r2SCAN": 0.23}}, {"sites_apart_Å": 4.29, "energy_above_the_nearest_pair_eV": {"r2SCAN": 0.32}}, {"sites_apart_Å": 4.49, "energy_above_the_nearest_pair_eV": {"r2SCAN": 0.27}}]}}, "stable_charges_in_HSE06": [5, 3, 1, -1], "charge_transition_levels": [{"transition": "(+5/+3)", "above_valence_band_eV": {"HSE06": 1.44, "PBE0": 1.82}, "below_conduction_band_in_HSE06_eV": 2.75}, {"transition": "(+3/+1)", "above_valence_band_eV": {"HSE06": 1.74, "PBE0": 2.12, "r2SCAN": 0.79, "r2SCAN_in_the_large_cell": 0.81}, "below_conduction_band_in_HSE06_eV": 2.45}, {"transition": "(+1/-1)", "above_valence_band_eV": {"HSE06": 1.97, "PBE0": 2.35, "r2SCAN": 1.05, "r2SCAN_in_the_large_cell": 1.07}, "below_conduction_band_in_HSE06_eV": 2.22}], "levels_of_metastable_charges_between": [{"transition": "(+5/+4)", "above_valence_band_eV": {"HSE06": 2.41}, "below_conduction_band_in_HSE06_eV": 1.77}, {"transition": "(+4/+3)", "above_valence_band_eV": {"HSE06": 0.46, "r2SCAN": -0.36}, "below_conduction_band_in_HSE06_eV": 3.72}, {"transition": "(+3/+2)", "above_valence_band_eV": {"HSE06": 2.38, "r2SCAN": 1.22}, "below_conduction_band_in_HSE06_eV": 1.8}, {"transition": "(+2/+1)", "above_valence_band_eV": {"HSE06": 1.09, "r2SCAN": 0.36}, "below_conduction_band_in_HSE06_eV": 3.1}, {"transition": "(+1/0)", "above_valence_band_eV": {"HSE06": 2.23, "r2SCAN": 1.09}, "below_conduction_band_in_HSE06_eV": 1.95}, {"transition": "(0/-1)", "above_valence_band_eV": {"HSE06": 1.7, "r2SCAN": 1.02}, "below_conduction_band_in_HSE06_eV": 2.49}], "parts_alone": {"S_O": {"stable_charges_in_HSE06": [4, 2, 0], "charge_transition_levels": [{"transition": "(+4/+2)", "above_valence_band_eV": {"HSE06": 1.18, "PBE0": 1.57, "r2SCAN": 0.25, "r2SCAN_in_the_large_cell": 0.26}, "below_conduction_band_in_HSE06_eV": 3.0}, {"transition": "(+2/0)", "above_valence_band_eV": {"HSE06": 1.55, "PBE0": 1.94, "r2SCAN": 0.64, "r2SCAN_in_the_large_cell": 0.64}, "below_conduction_band_in_HSE06_eV": 2.63}], "levels_of_metastable_charges_between": [{"transition": "(+4/+3)", "above_valence_band_eV": {"HSE06": 1.83, "r2SCAN": 0.7}, "below_conduction_band_in_HSE06_eV": 2.35}, {"transition": "(+3/+2)", "above_valence_band_eV": {"HSE06": 0.53, "r2SCAN": -0.2}, "below_conduction_band_in_HSE06_eV": 3.65}, {"transition": "(+2/+1)", "above_valence_band_eV": {"HSE06": 2.06, "PBE0": 2.45, "r2SCAN": 0.9, "r2SCAN_in_the_large_cell": 0.9}, "below_conduction_band_in_HSE06_eV": 2.13}, {"transition": "(+1/0)", "above_valence_band_eV": {"HSE06": 1.05, "PBE0": 1.43, "r2SCAN": 0.38, "r2SCAN_in_the_large_cell": 0.38}, "below_conduction_band_in_HSE06_eV": 3.14}]}, "Zn_Ga": {"stable_charges_in_HSE06": [1, 0, -1], "charge_transition_levels": [{"transition": "(+1/0)", "above_valence_band_eV": {"HSE06": 0.67, "PBE0": 1.05, "r2SCAN": -0.02, "r2SCAN_in_the_large_cell": -0.01}, "below_conduction_band_in_HSE06_eV": 3.51}, {"transition": "(0/-1)", "above_valence_band_eV": {"HSE06": 0.98, "PBE0": 1.36, "r2SCAN": 0.4, "r2SCAN_in_the_large_cell": 0.41}, "below_conduction_band_in_HSE06_eV": 3.21}]}}, "states": [{"method": "HSE06", "charge": 5, "stable_for_fermi_levels_eV": [0.0, 1.44], "net_spin_μB": 0, "structure": "One S lies 0.53 Å from a 4-fold site of Ga, with 3 O at 1.52 to 1.55 Å. One Zn lies between the sites, with 4 O at 1.86 to 2.12 Å and 1 Ga at 2.54 Å. A 3-fold site of O is empty, 1.63 Å from the S and 3.52 Å from the Zn. Those two atoms are 2.75 Å apart. Of the host's other atoms, these have drawn together: O–Ga from 3.29 to 2.11 Å. Of the host's other atoms, these have drawn apart: Ga–O from 1.94 to 2.72 Å, Ga–O from 2.01 to 2.65 Å and O–Ga from 2.08 to 2.90 Å.", "energy_eV": {"HSE06": 123.909}, "of_which_Kumagai_Oba_correction_eV": 3.569, "nearest_atoms": ["S 0.54 -0.53 0.57", "Zn -1.65 -0.47 -1.09", "O -0.82 -0.59 1.25", "O 0.19 -0.38 -0.93", "O 1.08 -1.98 0.59", "O -2.79 -1.91 -0.40", "O -2.86 0.89 -0.29", "O -1.79 0.60 -2.92", "Ga 3.25 0.99 0.92", "Ga -3.45 1.01 -2.10", "Ga -3.38 -2.11 -2.20", "Ga -0.54 3.03 0.04", "O 3.21 2.47 -0.26"], "next_state_found": {"method": "HSE06", "higher_by_eV": {"HSE06": 0.16}, "net_spin_μB": 0, "structure": "One O lies between the sites, with 1 S at 1.56 Å, 1 Zn at 2.01 Å, 1 Ga at 2.08 Å and 3 O at 2.36 to 2.62 Å. One S lies 0.85 Å from a 4-fold site of Ga, with 3 O at 1.51 to 1.56 Å and 1 Zn at 2.70 Å. One Zn lies between the sites, with 5 O at 1.98 to 2.53 Å and 1 S at 2.70 Å. A 3-fold site of O is empty, 1.20 Å from the O, 1.75 Å from the S and 3.20 Å from the Zn. A 3-fold site of O is empty, 1.85 Å from the O, 2.68 Å from the S and 1.24 Å from the Zn. The two empty sites are 2.95 Å apart. Of the host's other atoms, these have drawn apart: O–Ga from 1.94 to 2.67 Å and O–Ga from 2.08 to 3.09 Å."}}, {"method": "HSE06", "charge": 4, "stable_for_fermi_levels_eV": null, "net_spin_μB": 1, "structure": "One S lies between the sites, with 3 O at 1.53 to 1.54 Å, 1 Ga at 2.60 Å and 1 Zn at 2.70 Å. One Zn lies between the sites, with 4 O at 2.04 to 2.40 Å and 1 S at 2.70 Å. A 4-fold site of Ga is empty, 1.03 Å from the S and 1.75 Å from the Zn. A 3-fold site of O is empty, 2.86 Å from the S and 1.13 Å from the Zn. The two empty sites are 1.83 Å apart. Those two atoms are 2.70 Å apart. Of the host's other atoms, these have drawn apart: O–Ga from 1.94 to 2.81 Å. Its largest moments, in μB, are 0.41 on Zn and 0.10 on Ga.", "energy_eV": {"HSE06": 126.321}, "of_which_Kumagai_Oba_correction_eV": 2.464}, {"method": "HSE06", "charge": 3, "stable_for_fermi_levels_eV": [1.44, 1.74], "net_spin_μB": 0, "structure": "One S lies between the sites, with 2 O at 1.57 Å, 1 Zn at 2.32 Å and 1 Ga at 2.46 Å. One Zn lies between the sites, with 4 O at 1.86 to 2.22 Å and 1 S at 2.32 Å. A 6-fold site of Ga is empty, 1.25 Å from the S and 1.10 Å from the Zn. A 4-fold site of O is empty, 1.54 Å from the S and 2.62 Å from the Zn. The two empty sites are 2.01 Å apart. Those two atoms are 2.32 Å apart. Of the host's other atoms, these have drawn apart: Ga–O from 1.94 to 2.53 Å and Ga–O from 1.94 to 2.53 Å.", "energy_eV": {"HSE06": 126.781}, "of_which_Kumagai_Oba_correction_eV": 1.443, "nearest_atoms": ["S 0.53 0.00 -0.84", "Zn -1.29 0.00 0.60", "O 0.05 1.30 -1.59", "O 0.05 -1.30 -1.58", "O -2.60 0.00 -0.73", "O -0.74 -1.71 1.37", "O -0.76 1.71 1.36", "O -2.93 -0.01 2.10", "Ga 2.96 -0.01 -1.17", "Ga 1.10 1.70 2.05", "Ga 1.11 -1.71 2.07", "O 0.83 0.00 2.92", "O 2.32 -0.01 -2.84"], "next_state_found": {"method": "HSE06", "higher_by_eV": {"HSE06": 0.31}, "net_spin_μB": 0, "structure": "One S lies between the sites, with 2 O at 1.60 Å and 1 Zn at 2.38 Å. One Zn lies 0.53 Å from a 4-fold site of Ga, with 3 O at 1.86 to 1.95 Å and 1 S at 2.38 Å. A 3-fold site of O is empty, 1.22 Å from the S and 2.37 Å from the Zn. Those two atoms are 2.38 Å apart. Of the host's other atoms, these have drawn apart: Ga–O from 1.94 to 2.70 Å and O–Ga from 1.94 to 2.69 Å."}}, {"method": "HSE06", "charge": 2, "stable_for_fermi_levels_eV": null, "net_spin_μB": 1, "structure": "One S lies 0.80 Å from a 3-fold site of O, with 1 O at 1.58 Å, 1 Zn at 2.40 Å and 1 Ga at 2.43 Å. One Zn lies 0.74 Å from a 4-fold site of Ga, with 3 O at 1.85 to 1.91 Å and 1 S at 2.40 Å. Those two atoms are 2.40 Å apart. Of the host's other atoms, these have drawn apart: O–Ga from 1.94 to 2.94 Å. Its largest moments, in μB, are 0.59 on S and 0.18 on O.", "energy_eV": {"HSE06": 129.166}, "of_which_Kumagai_Oba_correction_eV": 0.667}, {"method": "HSE06", "charge": 1, "stable_for_fermi_levels_eV": [1.74, 1.97], "net_spin_μB": 0, "structure": "One S lies 0.74 Å from a 3-fold site of O, with 1 O at 1.68 Å, 2 Ga at 2.25 to 2.38 Å and 1 Zn at 2.69 Å. One Zn lies on a 6-fold site of Ga, with 5 O at 1.97 to 2.15 Å and 1 S at 2.69 Å. Those two atoms are 2.69 Å apart. Of the host's other atoms, these have drawn apart: O–Ga from 1.94 to 2.83 Å.", "energy_eV": {"HSE06": 130.254}, "of_which_Kumagai_Oba_correction_eV": 0.21, "nearest_atoms": ["S 0.51 0.94 -0.81", "Zn -0.51 -0.94 0.81", "O 1.84 1.79 -1.38", "O -2.38 -0.78 0.24", "O -0.62 -2.47 2.14", "O -0.06 -2.40 -0.53", "O 1.48 -0.83 1.43", "O -0.63 0.80 2.05", "Ga -0.73 0.72 -2.67", "Ga -0.53 2.37 0.80"], "next_state_found": {"method": "HSE06", "higher_by_eV": {"HSE06": 0.18}, "net_spin_μB": 0, "structure": "One S lies 0.72 Å from a 3-fold site of O, with 1 O at 1.68 Å, 1 Ga at 2.23 Å and 1 Zn at 2.35 Å. One Zn lies on a 6-fold site of Ga, with 5 O at 1.96 to 2.24 Å and 1 S at 2.35 Å. Those two atoms are 2.35 Å apart. Of the host's other atoms, these have drawn apart: Ga–O from 1.94 to 2.88 Å."}}, {"method": "HSE06", "charge": 0, "stable_for_fermi_levels_eV": null, "net_spin_μB": 1, "structure": "One S lies 0.31 Å from a 3-fold site of O, with 1 Zn at 2.31 Å, 2 Ga at 2.31 to 2.32 Å and 5 O at 2.89 to 2.96 Å. One Zn lies 0.66 Å from a 4-fold site of Ga, with 3 O at 1.87 to 1.89 Å and 1 S at 2.31 Å. Those two atoms are 2.31 Å apart. Its largest moments, in μB, are 0.72 on S.", "energy_eV": {"HSE06": 132.486}, "of_which_Kumagai_Oba_correction_eV": 0}, {"method": "HSE06", "charge": -1, "stable_for_fermi_levels_eV": [1.97, 4.18], "net_spin_μB": 0, "structure": "One S lies 0.44 Å from a 3-fold site of O, with 1 Zn at 2.23 Å, 3 Ga at 2.25 to 2.91 Å and 5 O at 2.85 to 2.90 Å. One Zn lies 0.35 Å from a 4-fold site of Ga, with 3 O at 1.89 to 1.94 Å and 1 S at 2.23 Å. Those two atoms are 2.23 Å apart.", "energy_eV": {"HSE06": 134.185}, "of_which_Kumagai_Oba_correction_eV": 0.093, "nearest_atoms": ["S 0.51 0.00 0.99", "Zn -0.51 0.00 -0.99", "O -1.46 -1.63 -1.02", "O -1.46 1.64 -1.03", "O 1.06 0.01 -2.13", "Ga -0.28 1.62 2.34", "Ga -0.28 -1.62 2.35"], "next_state_found": {"method": "HSE06", "higher_by_eV": {"HSE06": 0.08}, "net_spin_μB": 0, "structure": "One Zn lies on a 6-fold site of Ga, with 5 O at 1.99 to 2.28 Å and 1 S at 2.29 Å. One S lies 0.46 Å from a 3-fold site of O, with 2 Ga at 2.17 to 2.27 Å and 1 Zn at 2.29 Å. Those two atoms are 2.29 Å apart."}}], "search": {"charges_tried": [-3, -2, -1, 0, 1, 2, 3, 4, 5, 6, 7], "r2SCAN_relaxations_in_the_small_cell": 576, "r2SCAN_relaxations_in_the_main_cell": 59, "HSE06_relaxations": 39}, "host_crystal": {"lattice": "relaxed in r²SCAN", "primitive_cell_Å": ["0.0000 3.0389 0.0000", "-1.3883 0.0000 5.6397", "6.1273 -1.5195 0.0024"], "atoms_Å": ["Ga 0.7000 0.0000 1.6630", "Ga 4.0390 1.5195 3.9792", "Ga 3.9246 0.0000 1.0480", "Ga 0.8144 1.5195 4.5941", "O 1.1667 0.0000 3.4363", "O 3.5723 1.5195 2.2059", "O 2.0360 0.0000 0.3591", "O 2.7030 1.5195 5.2830", "O 5.0319 0.0000 4.2674", "O -0.2929 1.5195 1.3748"], "static_permittivity_in_r2SCAN_xx_yy_zz": [10.2, 10.4, 12.2], "supercells": {"small": {"atoms": 80, "nearest_image_Å": 9.5}, "main": {"atoms": 170, "nearest_image_Å": 12.6, "matrix": [[-2, -2, -1], [-4, 1, 0], [1, -1, -2]], "k_point": [0.23, -0.188, -0.083]}, "large": {"atoms": 340, "nearest_image_Å": 16.3}}}, "notes_on_the_results": {"notes_with_values_in_HSE06_unless_they_name_another_method": ["S_O–Zn_Ga(+5) is metastable: in r²SCAN the same atoms are 0.42 eV lower as another defect, which isn't counted and wasn't itself searched. There: One S lies on a 4-fold site of Ga, with 3 O at 1.50 to 1.51 Å and 1 Zn at 2.27 Å. One Zn lies between the sites, with 4 O at 2.09 to 2.17 Å, 1 S at 2.27 Å and 2 Ga at 2.59 Å. A 3-fold site of O is empty, 1.90 Å from the S and 1.15 Å from the Zn. Those two atoms are 2.27 Å apart. Of the host's other atoms, these have drawn apart: O–Ga from 2.08 to 2.72 Å.", "S_O–Zn_Ga(+5) has rearranged so that the S lies 0.53 Å from a site of Ga, so its binding and levels aren't those of a plain pair on nearest sites.", "S_O–Zn_Ga(+5) has a charge correction of 3.6 eV, so its energy is less sure.", "S_O–Zn_Ga(+5) fits a point charge poorly, so its correction may be off by 0.2 eV, by a rough estimate.", "S_O–Zn_Ga(+5) has a state in which atoms of the host have joined or left their sites, which isn't counted, whether the host or a guest holds the further holes. It would lie under the less positive charges for a Fermi level below 1.73 eV. The state that is given lies 0.58 eV above it.", "S_O–Zn_Ga(+7) has a state in which atoms of the host have joined or left their sites, which isn't counted, whether the host or a guest holds the further holes. It would lie under the less positive charges for a Fermi level below 0.90 eV.", "S_O(+4) has a charge correction of 2.5 eV, so its energy is less sure.", "S_O(+4) has a state in which atoms of the host have joined or left their sites, which isn't counted, whether the host or a guest holds the further holes. It would lie under the less positive charges for a Fermi level below 1.31 eV. The state that is given lies 0.26 eV above it.", "S_O(+5) has a state in which atoms of the host have joined or left their sites, which isn't counted, whether the host or a guest holds the further holes. It would lie under the less positive charges for a Fermi level below 1.03 eV.", "S_O(+6) has a state in which atoms of the host have joined or left their sites, which isn't counted, whether the host or a guest holds the further holes. It would lie under the less positive charges for a Fermi level below 1.29 eV.", "In HSE06 the host traps a hole by itself, 0.24 eV from the band's edge, so a further one that a defect holds no more than 0.05 eV deeper isn't counted."]}, "run_times": ["search of many r²SCAN relaxations, four at a time, in the small cell, 13 runs (80 atoms): 769 to 2,113 s each on 16 vCPUs (AMD EPYC, Intel Xeon).", "r²SCAN relaxation, in the main cell, 65 runs: 52 to 388 s each on 8 vCPUs (AMD EPYC, Intel Xeon).", "HSE06 band edges, in the primitive cell (10 atoms): 16 s on 32 vCPUs (AMD EPYC).", "r²SCAN band edges, in the primitive cell, 2 runs (10 atoms): 4 to 44 s each on 32 vCPUs (AMD EPYC).", "HSE06 relaxation, in the main cell, 40 runs: 7 to 33 s each on one H100.", "r²SCAN relaxation, in the large cell: 58 s on 32 vCPUs (AMD EPYC).", "r²SCAN relaxation, in the large cell, 4 runs: 6 to 8 s each on one H100.", "PBE0 relaxation, in the main cell, 5 runs: 6 to 7 s each on one H100.", "PBE0 band edges, in the primitive cell (10 atoms): 13 s on 32 vCPUs (AMD EPYC)."]}